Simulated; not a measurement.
{"formula": "Cs2NaFeH6", "space_group": "P-3m1", "property": "a calculation that gave no result", "of": {"calculation": "magnetocrystalline anisotropy", "settings": {"functional": "r2SCAN", "self-consistent": false}}, "method": {"name": "magnetocrystalline anisotropy, for the crystal as relaxed in r²SCAN", "program": "dft"}, "notes": ["The remaining notes are on the crystal's structure and ground state.", "r²SCAN can choose the wrong magnetic order, or give one to a crystal that really has none.", "r²SCAN puts the magnetic metals Cr, Fe and Co too low in energy beside many of their compounds, so this crystal's energy above the hull may be too high."], "caution": "The crystal's structure or ground state is in some doubt; see the notes after the results.", "structure": {"cell": {"a": 6.245, "c": 5.502}, "sites": [["Cs", "2d", "1/3", "2/3", 0.2948], ["Na", "1a", 0, 0, 0], ["Fe", "1b", 0, 0, 0.5], ["H", "6i", 0.1223, 0.8777, 0.6706]], "relaxed_in": "r²SCAN", "starting_structure": "a guess, made by putting other elements into another crystal's structure, and relaxing or resizing it with learned potentials"}, "ground_state": {"method": "r²SCAN", "program": "dft", "energy_above_hull_meV_per_atom": 1, "magnetic_order": "antiferromagnetic", "kind_of_order_is_decided_in_this_method": false}, "notes_on_the_results": {"notes": ["The anisotropy is not settled, since second variation couldn't be solved, and self-consistent runs alone aren't made for an order of so low a symmetry. The finest k-mesh has 30 points, with a smearing of 0.05 eV.", "The remaining notes are on the crystal's structure and ground state.", "The magnetic order is undecided, since the lowest states are too close to rank with confidence.", "In its magnetic order, a distortion strains the crystal by up to 0.3% and shifts atoms by up to 0.04 Å, which is averaged out in the structure that is given.", "Without a U, the gap in r²SCAN of a compound with moments on an open d shell can be several times too narrow."]}, "run_times": {"this_calculation": ["r²SCAN single point with force-theorem magnetic anisotropy, stopped by an error (20 atoms, 30 k-points, spin-polarised): 30 s on 16 vCPUs (Intel Xeon).", "r²SCAN single point (20 atoms, 30 k-points, spin-polarised): 42 s on 4 vCPUs (Intel Xeon).", "pymatgen, Ewald sums of magnetic dipoles: 1 s on 4 vCPUs (AMD EPYC).", "Together these used 11 vCPU-minutes."]}}